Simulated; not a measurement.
{"formula": "GeSe", "space_group": "Pnma", "property": "a dopant's or impurity's charge states, levels and formation energy", "of": {"defect": "Ba on Ge's site"}, "series": ["Guests on Ge's site in GeSe (Pnma)", "Ba on Ge's site in different crystals"], "results": {"r²SCAN+rVV10": {"method": {"name": "r²SCAN+rVV10 supercell at one k-point, searched from several starting structures in PBEsol, corrected for its size, and set against HSE06's band edges, with the energies of the states that are stable or nearly so from a larger supercell of 96 atoms at four k-points", "program": "VASP 6.6.1 for the supercells and the alignment of the band edges, and our DFT code for the host's permittivities, gap in HSE06 and competing phases, with our own scripts for the search, the relaxations and the size correction", "known_error": "As it's run here, against 16 measured levels of s and p elements on a site (12 in Si or Ge), this method was 0.09 eV off on average, or 7% of the gap (34% at worst), where guessing mid-gap is 31% off. That passed our mark. It gave no value for 2 more. The tests of the method as it's run here weren't blind: the calculation, and our rules for which values count, were refined after results on those cases had been seen, though nothing was fitted to them. Formation energies were checked only for 8 interstitial 3d metals in Si, and were 0.43 eV (16%) from measured ones on average, and mostly too low.", "formation_energies": "They are VASP's, all lowered by 0.01 eV, which is our DFT code's difference from it on single points at a charge of 0, each with its own elements. That is because VASP's PAW files here are lighter."}, "values": {"host_band_gap_in_HSE06_eV": 1.36, "stable_charges": [0], "transition_levels": [], "formation_energy_with_fermi_level_at_valence_band_top_eV": {"0": 0.93}, "formation_energy_with_fermi_level_in_mid_gap_eV": 0.93, "growth_for_these_energies": {"favours_the_defect": "most", "chemical_potentials_from_elements_at_0_K_eV": {"Ba": -4.77, "Ge": 0.0}, "in_equilibrium_with": ["the phases into which the crystal would decompose, in its place", "elemental Ge", "solid GeSe₂ from the Materials Project", "solid Ba₂Ge₂Se₅ from the Materials Project"]}}, "bader_charges": {"method": "Bader's partition of r²SCAN+rVV10's density in our DFT code, on VASP's structures and spins, in units of e. They are usually much smaller than formal charges.", "by_the_cell's_charge": {"0": {"guest": 1.37, "atom_that_it_replaces": 0.69, "nearest_neighbours": [{"element": "Ge", "count": 2, "mean_charge": 0.6, "in_the_perfect_crystal": 0.69}, {"element": "Se", "count": 7, "mean_charge": -0.77, "in_the_perfect_crystal": -0.69}]}}}, "second_code": {"method": "Our DFT code repeated the stable states in r²SCAN+rVV10 as single points on VASP's structures and spins, with its own PAW files and its own energies of the elements. It then searched each for a lower electronic state, with the spin free and the atoms held. The structures, the band edges, any change in a larger supercell and any hydrogen-like estimate are taken from the first calculation, so those aren't checked.", "formation_energy_from_the_elements_in_mid_gap": {"VASP_eV": -3.83, "dft_eV": -3.84, "difference_as_percent": -0.4}, "search_by_charge": {"0": "It found no state more than 0.05 eV lower."}}}, "HSE06": {"method": {"name": "HSE06 supercell at one k-point, with the atoms relaxed from where r²SCAN+rVV10 left them after a search in PBEsol, and corrected for its size, with r²SCAN+rVV10's changes of energy in a larger supercell of 96 atoms at four k-points", "program": "Our DFT code, after the semilocal runs in VASP 6.6.1, with our own scripts for the search, the relaxations and the size correction", "known_error": "As it's run here, against 18 measured levels of s and p elements on a site (13 in Si or Ge), this method was 0.08 eV off on average, or 9% of the gap (36% at worst), and mostly too high, where guessing mid-gap is 32% off. That passed our mark. The tests of the method as it's run here weren't blind: the calculation, and our rules for which values count, were refined after results on those cases had been seen, though nothing was fitted to them."}, "values": {"host_band_gap_eV": 1.37, "stable_charges": [0], "transition_levels": []}}, "DD-RSH-CAM": {"method": {"name": "DD-RSH-CAM supercell at one k-point, with the atoms relaxed from where r²SCAN+rVV10 left them after a search in PBEsol, and corrected for its size, with r²SCAN+rVV10's changes of energy in a larger supercell of 96 atoms at four k-points", "program": "Our DFT code, after the semilocal runs in VASP 6.6.1, with our own scripts for the search, the relaxations and the size correction", "known_error": "As it's run here, against 16 measured levels of s and p elements on a site (13 in Si or Ge), this method was 0.10 eV off on average, or 10% of the gap (42% at worst), and mostly too high, where guessing mid-gap is 31% off. That passed our mark. It gave no value for 2 more. The tests of the method as it's run here weren't blind: the calculation, and our rules for which values count, were refined after results on those cases had been seen, though nothing was fitted to them."}, "values": {"host_band_gap_eV": 1.31, "stable_charges": [0], "transition_levels": []}}}, "formation_energy_from_the_elements_in_mid_gap": {"about": "The guest comes from its element at 0 K, and any atom that it replaces returns to its own, so no compound limits their chemical potentials. The Fermi level is in the middle of HSE06's gap, and each method has its own lowest charge there. The elements have r²SCAN's structures and magnetic orders in each method, but for weak moments and moves worth under 0.05 eV, and any change that r²SCAN found in a larger supercell is added in each. Unless it's noted otherwise, the r²SCAN and rev-vdW-DF2 values are VASP's, shifted by our DFT code's difference from it on single points in r²SCAN. The HSE06 value comes from the same code and supercells as its levels, with no dispersion forces. The rev-vdW-DF2 value comes from single points in VASP on r²SCAN's structures and spins, at each charge within 0.5 eV of the lowest in r²SCAN. HSE06's and rev-vdW-DF2's formation energies haven't been checked against measurements.", "r²SCAN+rVV10": {"program": "VASP, shifted towards our DFT code", "charge": 0, "energy_eV": -3.84}, "HSE06": {"program": "our DFT code", "charge": 0, "energy_eV": -3.57, "by_charge_with_fermi_level_at_valence_band_top_eV": {"0": -3.57}}, "rev-vdW-DF2": {"program": "VASP, shifted towards our DFT code", "charge": 0, "energy_eV": -3.26}, "agreement": {"on_the_sign": "they agree", "spread_eV": 0.58, "spread_as_percent_of_the_mean_size": 16}}, "explaining_quantities": {"about": "These are for the first supercell, and the charges that came out stable, except those whose energy is only an estimate. Each functional relaxes from the last one's structure, and stops once it's predicted to gain under 8 meV more (16 in r²SCAN, after its first step), so distances may be a few hundredths of an Å off its own minimum, or still the last one's. One k-point can split bonds that should be equal, by as much as 6% for a soft centre in a narrow gap, and so a splitting of that size doesn't show a real distortion. A guest's move off its site may be false too. Orbitals are Kohn–Sham ones at the supercell's one k-point, which misses the band edges, and count from that functional's own valence-band top with no correction for the cell's charge, so they aren't transition levels. The nearest atoms needn't all be bonded.", "host_band_edges_on_r²SCAN+rVV10's_structure_with_the_mean_potentials_aligned": {"r²SCAN+rVV10": {"valence_band_top_eV": 0.0, "conduction_band_bottom_eV": 1.02}, "HSE06": {"valence_band_top_eV": -0.15, "conduction_band_bottom_eV": 1.21}}, "host_static_permittivity_in_r²SCAN_principal_values": [16.9, 17.6, 22.3], "r²SCAN+rVV10": {"moments_and_shares": "within VASP's atomic spheres", "nearest_atoms_of_the_replaced_atom_Å": {"Se": [2.54, 2.55, 2.56]}, "by_charge": {"0": {"nearest_atoms_Å": {"Se": [3.16, 3.17, 3.24, 3.25, 3.39, 3.55], "Ge": [3.26, 3.27, 3.85]}, "guest_off_its_site_Å": 0.6, "largest_move_of_a_host_atom_Å": 0.29, "the_cell's_moment_μB": 0, "highest_filled_orbital": {"eV": -0.13, "percent_on_the_guest": 0}, "lowest_empty_orbital": {"eV": 1.4, "percent_on_the_guest": 0}}}}, "HSE06": {"moments_and_shares": "Hirshfeld's and Voronoi's, in our DFT code", "nearest_atoms_of_the_replaced_atom_Å": {"Se": [2.53, 2.55, 2.56]}, "by_charge": {"0": {"nearest_atoms_Å": {"Se": [3.16, 3.17, 3.23, 3.26, 3.42, 3.58], "Ge": [3.28, 3.29, 3.87]}, "guest_off_its_site_Å": 0.57, "largest_move_of_a_host_atom_Å": 0.3, "the_cell's_moment_μB": 0, "highest_filled_orbital": {"eV": -0.14, "percent_on_the_guest": 0}, "lowest_empty_orbital": {"eV": 1.76, "percent_on_the_guest": 1}}}}, "DD-RSH-CAM": {"moments_and_shares": "Hirshfeld's and Voronoi's, in our DFT code", "nearest_atoms_of_the_replaced_atom_Å": {"Se": [2.54, 2.56, 2.56]}, "by_charge": {"0": {"nearest_atoms_Å": {"Se": [3.16, 3.17, 3.23, 3.26, 3.41, 3.59], "Ge": [3.28, 3.3, 3.86]}, "guest_off_its_site_Å": 0.56, "largest_move_of_a_host_atom_Å": 0.29, "the_cell's_moment_μB": 0, "highest_filled_orbital": {"eV": -0.13, "percent_on_the_guest": 0}, "lowest_empty_orbital": {"eV": 1.7, "percent_on_the_guest": 1}}}}}, "structure": {"host": {"relaxed_in": "r²SCAN+rVV10", "relaxed_by": "our DFT code", "cell": {"a": 10.967, "b": 3.797, "c": 4.549}, "sites": [["Ge", "4c", 0.1245, 0.25, 0.1161], ["Se", "4c", 0.3517, 0.25, 0.9891]], "starting_structure": "a measured one from the Crystallography Open Database"}, "defect_in_r²SCAN+rVV10": {"supercell_vectors_Å": [[0.0, -3.797, -9.098], [0.0, -11.391, 0.0], [-10.967, 0.0, -4.549]], "the_16_nearest_atoms_from_the_guest_by_charge_Å": {"0": [["Se", 3.12, 0.03, -0.19], ["Se", 0.7, -1.99, 2.35], ["Se", 0.81, 2.06, 2.27], ["Se", 0.75, 1.97, -2.46], ["Se", 0.86, -1.88, -2.51], ["Ge", -2.51, -1.99, -0.63], ["Ge", -2.52, 1.99, -0.63], ["Se", -2.53, 0.0, 2.25], ["Se", -2.74, -0.01, -2.25], ["Ge", 0.4, -3.79, 0.59], ["Ge", 0.48, 3.84, 0.56], ["Ge", 3.24, 1.95, -1.83], ["Ge", 0.5, 0.04, -4.19], ["Ge", 3.34, -1.86, -1.82], ["Ge", 3.2, -1.85, 2.72], ["Ge", 3.23, 2.0, 2.76]]}}}, "notes": {"on all the methods": ["Charges from +2 to −2 were calculated, in a supercell of 48 atoms whose images lie 9.9 Å apart. There, at one mean-value k-point, away from Γ, VASP relaxed 23 defect structures with PBEsol, and then, with r²SCAN+rVV10, the best at each charge that the defect held. A relaxation stops, often at its first step in the second functional, once it is predicted to gain under 4 meV more in the first or 8 meV in the second (16 after its first step), and that gain is counted. One that runs out of steps may have up to 50 meV left. The size correction (after Kumagai and Oba) uses a static permittivity of 17 to 22 by axis. Of the structures in PBEsol, 4 began from random distortions, at a charge of 0. Where PBEsol left other forms near the best there, the lowest few were relaxed in r²SCAN+rVV10 too. That stage found no clearly lower state that is counted.", "At a charge of +2 at least one starting structure didn't settle, or moved atoms too far out for this cell, and is left out.", "An electron that might trap itself beside it wasn't sought.", "Only the nearest neighbours are listed, so longer bonds may be left out.", "Every value leaves out spin–orbit coupling, which in r²SCAN+rVV10 narrows the host's gap by 0.02 eV (2%).", "The host was relaxed with its symmetry kept. On a coarser k-mesh that both codes took, VASP's gap with the supercell's PAW files differs from our DFT code's in HSE06 by −0.004 eV (−0.3%), and in DD-RSH-CAM by +0.037 eV (+2.8%).", "DD-RSH-CAM's share of exact exchange comes from the electronic permittivity in r²SCAN, and wasn't made self-consistent. Fitted to the screening in the random-phase approximation on r²SCAN's bands, its inverse range is 1.23 Å⁻¹.", "The search can still miss a lower structure. In 91 settled defects of a random sample, twelve further random starting structures at each charge that they held lowered the least energy at some Fermi level by over 0.1 eV in 11, in r²SCAN's first supercell. The median of those falls was 0.4 eV (17% of the gap), and the largest 1.9 eV. Counting unstable charges too, 27 of 424 states fell by over 0.1 eV. This record's values include no such further random structures.", "To scale any error here, 0.1 eV is 7.4% of this crystal's gap in HSE06. The tests and other runs of ours that the methods' notes cite mostly used earlier builds of the programs."], "on r²SCAN+rVV10": ["Aligned by the mean electrostatic potential, HSE06's valence-band top lies 0.15 eV below r²SCAN+rVV10's, and its conduction-band bottom 0.19 eV above r²SCAN+rVV10's, whose gap is 1.02 eV with the supercell's settings. Unless it is said below, a deep level stays put while those edges move, so its depth changes by that edge's shift.", "With r²SCAN+rVV10, VASP also relaxed the states that are stable or nearly so in a larger supercell, of 96 atoms whose images lie 14.2 Å apart, and corrected them likewise. That changed their energies by +0.10 eV at 0. In that cell they and the perfect crystal were last relaxed with four k-points in place of one, which by itself changed their energies by up to 0.03 eV. The results include those changes, while the structures are the first cell's. Any other charge takes the change of the nearest one that was repeated. Counting from the valence-band top, the first cell alone gave no level in the gap. A still larger cell might move the formation energy by up to as much again, either way.", "The defect is neutral at every Fermi level, with no level in the gap.", "These energies put the crystal 12 meV per atom above its competing phases of other formulas, which is within the functional's error, so it is taken as level with them, which narrows the chemical potentials' range or fixes them.", "The chemical potentials rest on energies at 0 K in r²SCAN+rVV10, by our DFT code, of the elements, the host and any competing phases, each relaxed within its symmetry and searched for lower magnetic states in small cells. Those phases were picked from lists of known and predicted crystals by earlier calculations and learned potentials' estimates, so one may have been missed. Unmeasured cells that seem to be only the host with a little of the guest weren't counted."], "on HSE06": ["Our DFT code then relaxed the perfect cell and one of the defect's structures in HSE06, on the same lattice but without dispersion forces. The perfect cell's atoms moved by up to 0.01 Å, which gained 0.01 eV, and the defect's structures were given the same moves beforehand. The valence-band top and the gap of 1.37 eV are HSE06's by our DFT code for the crystal's own cell, whose atoms were relaxed likewise, but on a k-mesh and with its symmetry kept. That widened the gap by 0.01 eV.", "At each structure's end our DFT code searched for a lower electronic state, with the net spin free. The atoms were held in that search, so it can miss a state that is lower only once they have moved. For the states that count it found none more than 0.03 eV lower.", "With r²SCAN+rVV10, VASP also relaxed the states that are stable or nearly so in a larger supercell, of 96 atoms whose images lie 14.2 Å apart, and corrected them likewise. That changed their energies by +0.10 eV at 0. In that cell they and the perfect crystal were last relaxed with four k-points in place of one, which by itself changed their energies by up to 0.03 eV. HSE06 wasn't run in that cell, and its energies at those charges are given the same changes. Any other charge takes the change of the nearest one that was repeated.", "The defect is neutral at every Fermi level, with no level found in the gap. No positive state was found to be stable in the gap. No negative state was found to be stable in the gap.", "Counting from the valence-band top, the study from r²SCAN+rVV10's energies, in HSE06's gap of 1.36 eV on r²SCAN's structure, has no level in the gap.", "The defect's own relaxation in HSE06 gained 0.02 eV at 0."], "on DD-RSH-CAM": ["Our DFT code then relaxed the perfect cell and one of the defect's structures in DD-RSH-CAM, on the same lattice but without dispersion forces. The perfect cell's atoms moved by up to 0.01 Å, which gained 0.00 eV, and the defect's structures were given the same moves beforehand. The valence-band top and the gap of 1.31 eV are DD-RSH-CAM's by our DFT code for the crystal's own cell, whose atoms were relaxed likewise, but on a k-mesh and with its symmetry kept. That hardly changed the gap. DD-RSH-CAM's share of exact exchange falls from 100% at short range to 8% at long range, which is the inverse of the crystal's electronic permittivity, and is half way between at 0.4 Å.", "At each structure's end our DFT code searched for a lower electronic state, with the net spin free. The atoms were held in that search, so it can miss a state that is lower only once they have moved. For the states that count it found none more than 0.03 eV lower.", "With r²SCAN+rVV10, VASP also relaxed the states that are stable or nearly so in a larger supercell, of 96 atoms whose images lie 14.2 Å apart, and corrected them likewise. That changed their energies by +0.10 eV at 0. In that cell they and the perfect crystal were last relaxed with four k-points in place of one, which by itself changed their energies by up to 0.03 eV. DD-RSH-CAM wasn't run in that cell, and its energies at those charges are given the same changes. Any other charge takes the change of the nearest one that was repeated.", "The defect is neutral at every Fermi level, with no level found in the gap. No positive state was found to be stable in the gap. No negative state was found to be stable in the gap.", "Counting from the valence-band top, the study from r²SCAN+rVV10's energies, in HSE06's gap of 1.4 eV, has no level in the gap.", "The defect's own relaxation in DD-RSH-CAM gained 0.02 eV at 0."]}, "run_times": ["HSE06 single point, with a search for lower states, in our DFT code (48 atoms): 141 s on 8 vCPUs (AMD EPYC).", "HSE06 relaxation, with a search for lower states, in our DFT code, 2 runs (48 atoms): 84 to 230 s each on 8 vCPUs (AMD EPYC).", "HSE06 band edges of the host in our DFT code (8 atoms): 8 s on 16 vCPUs (AMD EPYC).", "HSE06 relaxation of the host's own cell in our DFT code (8 atoms): 38 s on 8 vCPUs (Intel Xeon).", "HSE06 band edges of the host in our DFT code (8 atoms): 20 s on 8 vCPUs (AMD EPYC).", "DD-RSH-CAM single point, with a search for lower states, in our DFT code (48 atoms): 209 s on 8 vCPUs (AMD EPYC).", "DD-RSH-CAM relaxation, with a search for lower states, in our DFT code, 2 runs (48 atoms): 121 to 410 s each on 8 vCPUs (AMD EPYC).", "DD-RSH-CAM band edges of the host in our DFT code (8 atoms): 10 s on 16 vCPUs (AMD EPYC).", "DD-RSH-CAM relaxation of the host's own cell in our DFT code (8 atoms): 96 s on 8 vCPUs (Intel Xeon).", "DD-RSH-CAM band edges of the host in our DFT code (8 atoms): 53 s on 8 vCPUs (Intel Xeon).", "HSE06 single point of a reference in our DFT code, 2 runs (1 to 2 atoms): 9 to 16 s each on 8 vCPUs (AMD EPYC).", "r²SCAN+rVV10 single point, with a search for lower states, in our DFT code, 2 runs (48 atoms): 36 to 72 s each on 8 vCPUs (AMD EPYC, Intel Xeon).", "r²SCAN+rVV10 single point of a reference in our DFT code, 2 runs (1 to 2 atoms): 3 to 5 s each on 8 vCPUs (AMD EPYC, Intel Xeon)."]}